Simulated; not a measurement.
{"formula": "Pd5Sn7", "space_group": "I4mm", "property": "plasma frequency and Fermi velocity", "method": {"name": "r²SCAN", "program": "The DFT code and BoltzTraP2 26.3.1", "known_error": "In our tests on 28 metals, its plasma frequencies missed the measured ones by 13% in the median and were mostly too high, most of all in the magnets Fe and FeSn, at 1.7 and 2.6 times the measured."}, "notes": ["BoltzTraP2 interpolated the bands from 574 irreducible k-points. The sums over the Fermi surface are at 300 K, without spin–orbit coupling. The plasma frequency is Drude's, unscreened. All electrons are taken to have one mean free path λ, which isn't calculated. Correlations that make electrons heavier are left out."], "structure": {"cell": {"a": 8.735, "c": 6.632}, "sites": [["Pd", "2a", 0, 0, 0], ["Pd", "8d", 0.2445, 0, 0.3487], ["Sn", "2a", 0, 0, 0.6127], ["Sn", "4b", 0, 0.5, 0.1058], ["Sn", "8c", 0.2153, 0.2153, 0.0215]], "relaxed_in": "r²SCAN", "starting_structure": "a calculated one from the Alexandria database"}, "values": {"plasma_frequency_eV": 3.68, "rms_fermi_velocity_1e5_m_per_s": 5.95, "resistivity_times_mean_free_path_1e-16_ohm_m2": 23.3, "lowest_plasma_frequency_eV": 3.38, "highest_plasma_frequency_eV": 4.23, "resistivity_times_mean_free_path_along_best_axis_1e-16_ohm_m2": 18.7, "resistivity_times_mean_free_path_along_worst_axis_1e-16_ohm_m2": 26.6}, "ground_state": {"method": "r²SCAN", "program": "dft", "energy_above_hull_meV_per_atom": 47, "magnetic_order": "none"}, "notes_on_the_results": {"notes": ["The plasma frequency is 3.38 eV in the ab plane and 4.23 along c, with a root mean square of 3.68. On their own k-mesh, these sums have 0.31 states per eV and atom at the Fermi level.", "The resistivity times λ is 26.6 × 10⁻¹⁶ Ω m² in the ab plane and 18.7 along c, with a harmonic mean of 23.3."]}, "run_times": {"this_property": ["r²SCAN single point with band energies (12 atoms, 192 k-points, bands at 40 k-points): 51 s on 4 vCPUs (Intel Xeon).", "r²SCAN single point with band energies, 6 runs (12 atoms, 192 k-points): from 17 s (bands at 94 k-points) to 59 s (bands at 320 k-points) on 16 vCPUs, summing to 4.2 min.", "BoltzTraP2, band interpolation and Boltzmann transport, 4 runs (12 atoms, 7 bands): from 6 s (40 irreducible k-points) to 10 s (244 irreducible k-points) on 4 vCPUs (AMD EPYC), summing to 32 s.", "Together these used 72 vCPU-minutes."]}}